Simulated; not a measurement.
{"formula": "Ba2Mg2As3", "space_group": "C2/m", "property": "Seebeck coefficient against doping and temperature", "of": {"carriers": "holes"}, "method": {"name": "Boltzmann equation at a constant relaxation time, on HSE06's bands with spin–orbit coupling, as our own script fitted them to its levels and r²SCAN's", "program": "The DFT code and BoltzTraP2 26.3.1", "known_error": "In our tests on 16 doped crystals with gaps under 1 eV in r²SCAN, it missed 66 measured coefficients by 20 μV/K in the median, and nine in ten by under 70."}, "notes": ["BoltzTraP2 interpolated the bands from 222 k-points that symmetry leaves distinct, and misses further points near the edges by about 1 meV.", "Each mass is that of one parabolic band with as many holes and the same conductivity or Seebeck coefficient. Those are of the holes alone, and count the undoped crystal's own among them. The Seebeck mass is null where no such band was found.", "While one sign of carrier conducts, the coefficient depends on how the relaxation time changes with energy, and not on its length. The second set of values has scattering in proportion to the density of states, which in doped crystals missed measurements by more, nearly always falling short, and sometimes had the wrong sign.", "The highest power factor is sought among the dopings of 10¹⁷ to 10²¹ per cm³ that give the coefficient the carriers' own sign, and leave the Fermi level within 0.5 eV of the gap.", "Doping only moves the Fermi level in the static crystal's bands, which is crude at 10²¹ per cm³. Phonon drag and polarons are left out, and whether the crystal can be so doped or so heated isn't calculated."], "caution": "Some of these results are doubtful; see the notes after them.", "values": {"net_doping_per_cm3": [1e+18, 1e+19, 1e+20, 1e+21], "seebeck_coefficient_microvolt_per_K": {"300 K": [509, 313, 130, 0], "600 K": [580, 383, 188, 11], "900 K": [303, 410, 220, 35]}, "seebeck_coefficient_with_scattering_by_density_of_states_microvolt_per_K": {"300 K": [462, 269, 104, 0], "600 K": [547, 350, 160, -1], "900 K": [308, 383, 193, 8]}, "seebeck_coefficient_by_axis_microvolt_per_K": {"best conducting": {"300 K": [509, 313, 131, 5], "600 K": [584, 387, 193, 17], "900 K": [331, 417, 226, 35]}, "second": {"300 K": [511, 314, 128, -42], "600 K": [569, 371, 172, -45], "900 K": [253, 389, 195, -13]}, "third": {"300 K": [496, 298, 108, -1], "600 K": [558, 363, 170, 114], "900 K": [50, 410, 244, 225]}}, "conductivity_over_relaxation_time_1e18_per_ohm_m_s": {"300 K": [0.042, 0.42, 3.8, 18], "600 K": [0.035, 0.35, 3.3, 17], "900 K": [0.05, 0.3, 2.8, 16]}, "conductivity_over_relaxation_time_by_axis_1e18_per_ohm_m_s": {"best conducting": {"300 K": [0.091, 0.9, 8.3, 48], "600 K": [0.078, 0.77, 7.4, 44], "900 K": [0.11, 0.68, 6.5, 39]}, "second": {"300 K": [0.032, 0.31, 2.9, 6.5], "600 K": [0.026, 0.26, 2.4, 6.4], "900 K": [0.035, 0.2, 1.9, 6.2]}, "third": {"300 K": [0.0034, 0.034, 0.27, 0.75], "600 K": [0.0025, 0.025, 0.22, 0.99], "900 K": [0.005, 0.021, 0.19, 1.6]}}, "undoped_seebeck_coefficient_microvolt_per_K": {"600 K": -94, "900 K": -63}, "undoped_seebeck_coefficient_with_scattering_by_density_of_states_microvolt_per_K": {"600 K": -42, "900 K": -30}, "undoped_seebeck_coefficient_by_axis_microvolt_per_K": {"best conducting": {"600 K": -36, "900 K": -28}, "second": {"600 K": -214, "900 K": -144}, "third": {"600 K": -237, "900 K": -171}}, "undoped_conductivity_over_relaxation_time_1e18_per_ohm_m_s": {"600 K": 0.0016, "900 K": 0.042}, "undoped_conductivity_over_relaxation_time_by_axis_1e18_per_ohm_m_s": {"best conducting": {"600 K": 0.0033, "900 K": 0.089}, "second": {"600 K": 0.0013, "900 K": 0.031}, "third": {"600 K": 0.00023, "900 K": 0.0053}}, "undoped_carriers_of_each_sign_per_cm3": {"600 K": 2e+16, "900 K": 6.3e+17}, "fermi_level_below_the_valence_band_top_eV": {"300 K": [-0.09, -0.03, 0.05, 0.3], "600 K": [-0.24, -0.12, 0.02, 0.3], "900 K": [-0.38, -0.22, -0.03, 0.29]}, "conductivity_mass_in_electron_masses": {"300 K": [0.67, 0.68, 0.74, 1.5], "600 K": [0.8, 0.8, 0.85, 1.7], "900 K": [0.94, 0.94, 0.99, 1.8]}, "seebeck_mass_in_electron_masses": {"300 K": [1.1, 1.1, 1.1, null], "600 K": [0.98, 0.98, 0.93, 0.19], "900 K": [0.86, 0.85, 0.82, 0.39]}, "highest_power_factor_over_relaxation_time_1e10_W_per_m_K2_s": {"300 K": 6.7, "600 K": 12, "900 K": 14}, "doping_at_that_power_factor_per_cm3": {"300 K": 7e+19, "600 K": 1e+20, "900 K": 1e+20}, "seebeck_coefficient_at_that_power_factor_microvolt_per_K": {"300 K": 161, "600 K": 178, "900 K": 187}, "gap_of_these_bands_eV": 0.89}, "structure": {"cell": {"a": 17.202, "b": 4.517, "c": 12.689, "beta": 126.27}, "sites": [["Ba", "4i", 0.113, 0, 0.4607], ["Ba", "4i", 0.2294, 0, 0.8311], ["Mg", "4i", 0.0856, 0, 0.1509], ["Mg", "4i", 0.4642, 0, 0.1825], ["As", "4i", 0.109, 0, 0.9583], ["As", "4i", 0.3507, 0, 0.7058], ["As", "4i", 0.4325, 0, 0.3802]], "relaxed_in": "r²SCAN+rVV10", "starting_structure": "a calculated one, made by putting other elements into a structure from the Materials Project or the Crystallography Open Database and relaxing it with the learned potential PET-OMat"}, "ground_state": {"method": "r²SCAN+rVV10", "program": "dft", "energy_above_hull_meV_per_atom": 8, "magnetic_order": "none"}, "notes_on_the_results": {"notes": ["The bands are r²SCAN's, corrected by a fit to HSE06's own levels at 49 k-points. Near the edges the fit misses a point that is left out of it by about 9 meV, on average.", "The bands have a gap of 0.89 eV, against a gap of 0.60 eV in r²SCAN with spin–orbit coupling. HSE06 was made self-consistent on a thin k-mesh, which can widen a narrow gap by about 0.05 eV.", "Within 0.3 eV of their top, the valence bands have maxima at the zone-boundary point k = (1, 0, 0) (one valley). Here k is in the reciprocal axes of the conventional cell. Near the conduction band's bottom the fit misses one of HSE06's own levels by 26 meV. Valleys with a barrier of under 15 meV between them count as one.", "The undoped crystal's own electrons and holes change the coefficient by 10 μV/K or more up to 10¹⁸ per cm³ at 900 K, and the second set's often at heavier doping and lower temperature too. Those values hang on the gap, and on giving electrons and holes the same relaxation time.", "The undoped values hang on the gap, and the coefficient above all on the assumption that electrons and holes have the same relaxation time. At 600 K they hold only for a perfect crystal, since a real one's defects can outnumber so few carriers. At 300 K the gap is too wide for the sums to give them.", "The values without an axis are for grains of all orientations side by side. In so low a symmetry the axes are the conductivity's principal ones, which are found anew at each doping and temperature. It can conduct under 5% as well along the third as it does at best, so the coefficient there is of little use, and a few carriers of the other sign can set it.", "The remaining notes are on the crystal's structure and ground state.", "At its size, the gap in r²SCAN+rVV10 is typically 20 to 40% too narrow, by our tests, and can be under half the real one."]}, "run_times": {"this_property": ["r²SCAN single point (14 atoms, 30 k-points): 13 s on 4 vCPUs (AMD EPYC).", "r²SCAN single point (14 atoms, 108 k-points): 9 s on 16 vCPUs (AMD EPYC).", "r²SCAN single point with band energies, 3 runs (14 atoms, 81 k-points): from 12 s (bands at 47 k-points) to 17 s (bands at 115 k-points) on 16 vCPUs (AMD EPYC), summing to 43 s.", "r²SCAN+SOC single point with band energies, 6 runs (14 atoms, 54 k-points): from 12 s (bands at 7 k-points) to 1.8 min (bands at 35 k-points) on 16 vCPUs, summing to 5.3 min.", "Gaussian-process model of a hybrid's correction to the bands, 4 runs: 1 s each on 4 vCPUs (Intel Xeon), summing to 4 s.", "HSE06+SOC single point with band energies, 6 runs (14 atoms, 16 k-points, light settings): from 67 s to 3.1 min (both of those: bands at 6 k-points) on 32 vCPUs, summing to 10 min.", "BoltzTraP2, band interpolation and Boltzmann transport (14 atoms, 9 bands, 222 irreducible k-points): 4 s on 4 vCPUs (Intel Xeon).", "BoltzTraP2, band interpolation and search for valleys (14 atoms, 9 bands, 222 irreducible k-points): 3 s on 4 vCPUs (Intel Xeon).", "Together these used 7.1 vCPU-hours."]}}